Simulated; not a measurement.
{"formula": "CaLa2Co2", "space_group": "Cmmm", "property": "plasma frequency and Fermi velocity", "method": {"name": "r²SCAN", "program": "The DFT code and BoltzTraP2 26.3.1", "known_error": "In our tests on 28 metals, its plasma frequencies missed the measured ones by 13% in the median and were mostly too high, most of all in the magnets Fe and FeSn, at 1.7 and 2.6 times the measured."}, "notes": ["BoltzTraP2 interpolated the bands from 2280 irreducible k-points. The sums over the Fermi surface are at 300 K, without spin–orbit coupling. The plasma frequency is Drude's, unscreened. All electrons are taken to have one mean free path λ, which isn't calculated. Correlations that make electrons heavier are left out.", "These are the figures of the magnetic order that is given, and can change much with that order.", "The remaining notes are on the crystal's structure and ground state.", "r²SCAN puts the magnetic metals Cr, Fe and Co too low in energy beside many of their compounds, so one that has been made can seem unstable, most of all where that element is among its competing phases.", "r²SCAN can give a metal moments that are too large, or that the real one lacks, and can choose the wrong order."], "values": {"plasma_frequency_eV": 1.54, "rms_fermi_velocity_1e5_m_per_s": 2.04, "resistivity_times_mean_free_path_1e-16_ohm_m2": 47.7, "lowest_plasma_frequency_eV": 1.09, "highest_plasma_frequency_eV": 1.76, "resistivity_times_mean_free_path_along_best_axis_1e-16_ohm_m2": 38.2, "resistivity_times_mean_free_path_along_worst_axis_1e-16_ohm_m2": 70.7}, "structure": {"cell": {"a": 4.006, "b": 17.764, "c": 4.074}, "sites": [["Ca", "2a", 0, 0, 0], ["La", "4j", 0, 0.343, 0.5], ["Co", "4i", 0, 0.2206, 0]], "relaxed_in": "r²SCAN", "starting_structure": "a calculated one from the Alexandria database"}, "ground_state": {"method": "r²SCAN", "program": "dft", "energy_above_hull_meV_per_atom": 84, "magnetic_order": "antiferromagnetic"}, "notes_on_the_results": {"notes": ["The plasma frequency is 1.76 eV along a, 1.68 along b and 1.09 along c, with a root mean square of 1.54. On their own k-mesh, these sums have 0.63 states per eV and atom at the Fermi level.", "The resistivity times λ is 38.2 × 10⁻¹⁶ Ω m² along a, 44.4 along b and 70.7 along c, with a harmonic mean of 47.7."]}, "run_times": {"this_property": ["r²SCAN single point with band energies, 13 runs (10 atoms, 288 k-points, spin-polarised): from 30 s (bands at 64 k-points) to 60 s (bands at 570 k-points) on 16 vCPUs (AMD EPYC), summing to 11 min.", "BoltzTraP2, band interpolation and Boltzmann transport, 5 runs (10 atoms, 16 bands): from 3 s (64 irreducible k-points) to 28 s (2,280 irreducible k-points) on 4 vCPUs (Intel Xeon), summing to 46 s.", "Together these used 2.9 vCPU-hours."]}}